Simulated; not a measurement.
{"formula": "La2AgSn", "space_group": "P4/mmm", "property": "Bader charges", "method": {"name": "r²SCAN, with Bader's analysis of the density", "program": "our DFT code", "known_error": "In our tests on over 100 crystals, our DFT code's and VASP's mean charges of an element differed by 0.01 e in the median, and by about 0.3 e at most, in perchlorates, where our DFT code's match a calculation with all the electrons."}, "notes": ["A Bader charge is not an oxidation state: in a salt it's usually smaller, and in an alloy it also counts how the atoms share the space.", "Our own script averages the atoms' charges, and gives any maximum of the density on a bond between two like atoms of a non-metal or metalloid to those atoms.", "Electrons between the atoms, as in an electride, count as an atom's unless the density has a maximum there.", "The values leave out spin–orbit coupling."], "caution": "The crystal's structure or ground state is in some doubt; see the notes after the results.", "structure": {"cell": {"a": 5.369, "c": 4.114}, "sites": [["La", "2e", 0, 0.5, 0.5], ["Ag", "1a", 0, 0, 0], ["Sn", "1c", 0.5, 0.5, 0]], "relaxed_in": "r²SCAN", "starting_structure": "a calculated one from the Open Quantum Materials Database"}, "values": {"mean_charges_e": {"La": 1.3, "Ag": -1.07, "Sn": -1.52}, "mean_basin_volumes_Å3": {"La": 25.4, "Ag": 30.5, "Sn": 37.3}}, "ground_state": {"method": "r²SCAN", "program": "our DFT code", "energy_above_hull_meV_per_atom": 91, "magnetic_order": "ferromagnetic", "kind_of_order_is_decided_in_this_method": false}, "notes_on_the_results": {"notes": ["The remaining notes are on the crystal's structure and ground state.", "Another structure of this formula, one from the Materials Project in space group Fm-3m, lies 35 meV per atom below the crystal.", "The magnetic order is undecided, since a rougher run with opposed spins, which are slight within the atomic spheres, ended near or below parallel spins and wasn't followed up. DFT often gives a metal weak moments that the real one lacks, so this one's may not be real."]}, "run_times": {"this_property": ["Our DFT code, r²SCAN single point with Bader charges (4 atoms, 1,782 k-points, spin-polarised): 65 s on 4 vCPUs (Intel Xeon)."]}}